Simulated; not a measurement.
{"formula": "Cs2NpI5Br", "space_group": "I4mm", "property": "relaxed structure and formation energy", "method": {"name": "r²SCAN+U (U = 1 eV on Np)", "program": "dft", "known_error": "On 18 oxides and halides of Np and Pu in our tests, each left out of the fit of its elements' energies, it missed measured formation enthalpies by 0.04 eV per atom on average, but, partly against estimated enthalpies, it put some halides 0.05 to 0.27 too low."}, "notes": ["A learned potential took the relaxation's first steps, and DFT finished it. No distortion of lower symmetry was looked for, except any that an order of spins or orbitals brings, so the crystal may be unstable against one.", "The values with spin–orbit coupling rest on a further run, with no atom moved and the spins started along c. All the others leave it out.", "The hull is built from a list of measured and predicted phases of these elements, in the same method. Most of those were relaxed by a learned potential and then loosely by DFT, which in a few left the potential's cell as it was.", "The energies of the metals with a U, and of O₂, F₂ and Cl₂, each have a shift that is fitted to measured formation enthalpies.", "In our tests on halides, partly against estimated enthalpies, the method favoured trivalent Np too much, by up to 0.25 eV per atom, which bears on the energy above the hull.", "A label such as I1 counts that element's sites, in the structure's order.", "The formation energy is relative to bcc Cs, Np's fitted energy, solid I₂ and solid Br₂.", "Our list of phases has no other structure of this formula, so none was compared.", "The moments on neptunium are the spins alone, without the orbital moment, which opposes the spin and is usually as large or larger. The real moments on neptunium, and their order, may be quite different, or they may vanish.", "Neptunium has no stable isotope, so this crystal is radioactive.", "Its gap is called direct or indirect in the zone of the magnetic cell, which is twice as large as the crystal's primitive cell and folds its bands.", "The formation energy isn't corrected for spin–orbit coupling.", "In our tests on NpO₂ and PuO₂, the gap in r²SCAN+U was 0.9 to 1.4 eV too narrow (against the measured gaps in McCleskey et al., J. Appl. Phys. 113, 013515, 2013).", "With spin–orbit coupling a gap in r²SCAN+U is usually too narrow, so it needn't be nearer the real one than the gap without.", "r²SCAN+U can choose the wrong magnetic order, or give one to a crystal that really has none."], "caution": "Some of these results are doubtful; see the notes after them.", "values": {"formation_energy_eV_per_atom": -1.564, "energy_above_hull_meV_per_atom": 3, "band_gap_eV": 1.48, "gap_is_direct": false, "least_direct_gap_eV": 1.53, "density_g_per_cm3": 4.77, "volume_Å3_per_atom": 47.1, "magnetic_order": "antiferromagnetic", "kind_of_order_is_decided_in_this_method": true, "net_moment_μB_per_formula_unit": 0.0, "band_gap_with_spin_orbit_eV": 1.33, "dimensions_of_bonding": 3, "is_polar": true, "nearest_neighbours_Å": {"Np–Br": 2.75, "Np–I": 3.0, "Cs–I": 4.19}, "neighbours": {"Cs": "10 I (4 at 4.19, 4 at 4.21 and 2 at 4.25 Å) and 2 Br at 4.25 Å [CsI₁₀Br₂ cuboctahedron]", "Np": "1 Br at 2.75 Å and 5 I (1 at 3.00 and 4 at 3.01 Å) [NpBrI₅ octahedron]", "I1": "1 Np at 3.00 Å and 4 Cs at 4.25 Å", "I2": "1 Np at 3.01 Å and 4 Cs (2 at 4.19 and 2 at 4.21 Å)", "Br": "1 Np at 2.75 Å and 4 Cs at 4.25 Å"}, "lowest_mixture_of_other_formulas": [{"formula": "Cs2NpI6", "space_group": "Fm-3m", "share_of_atoms": 0.833, "formation_energy_eV_per_atom": -1.495, "structure_is_by_analogy": true}, {"formula": "Cs2NpBr6", "space_group": "Fm-3m", "share_of_atoms": 0.167, "formation_energy_eV_per_atom": -1.923}], "energy_above_that_mixture_meV_per_atom": 3}, "structure": {"cell": {"a": 8.498, "c": 11.74}, "sites": [["Cs", "4b", 0, 0.5, 0], ["Np", "2a", 0, 0, 0.2466], ["I", "2a", 0, 0, 0.5019], ["I", "8c", 0.2503, 0.2503, 0.2507], ["Br", "2a", 0, 0, 0.0124]], "relaxed_in": "r²SCAN+U (U = 1 eV on Np)", "before_relaxation": {"source": "a calculated one from the Alexandria database", "space_group": "I4mm", "cell": {"a": 8.599, "c": 11.908}, "sites": [["Cs", "4b", 0, 0.5, 0], ["Np", "2a", 0, 0, 0.2468], ["I", "2a", 0, 0, 0.4989], ["I", "8c", 0.2478, 0.2478, 0.2501], ["Br", "2a", 0, 0, 0.0157]]}}, "notes_on_the_results": {"notes": ["The spins lie 8.4 Å or more apart and hardly couple, so they would be paramagnetic at all but the lowest temperatures.", "Occupations of the f shells' natural orbitals, out of 1 for each spin, with U = 1 eV on Np: Np, majority 1.00 × 3, 0.19 × 3, 0.00 and minority 0.09 × 3, 0.02 × 3, 0.00. These 5f orbitals are found without spin–orbit coupling, which would mix them, so the real states are combinations of them.", "The electrons with a U may settle in several states, and this is the lowest that a search found in this cell."]}, "run_times": {"relaxation_and_ground_state": ["The learned potential PET-OMat, first guess at the structure, which DFT may not use (9 atoms): 10 s on 4 vCPUs (AMD EPYC).", "r²SCAN+U single point, 7 runs (spin-polarised): from 15 s (9 atoms, 16 k-points, light settings) to 2.4 min (18 atoms, 8 k-points, light settings) on 4 vCPUs, summing to 7.6 min.", "r²SCAN+U search for the lowest filling of the orbitals, 2 runs (spin-polarised, light settings): 39 s (18 atoms, 4 k-points) and 1.9 min (9 atoms, 2×2×2 k-mesh) on 4 vCPUs (Intel Xeon).", "r²SCAN+U relaxation (9 atoms, 3×3×3 k-mesh, spin-polarised, 8 steps): 2.0 min on 4 vCPUs (AMD EPYC).", "r²SCAN+U relaxation, 3 runs (spin-polarised, 2 steps): from 66 s (9 atoms, 128 k-points) to 2.1 min (18 atoms, 64 k-points) on 16 vCPUs, summing to 4.5 min.", "r²SCAN+U single point with band energies, 3 runs (18 atoms, spin-polarised): from 42 s (8 k-points, bands at 10 k-points) to 4.1 min (64 k-points, bands at 48 k-points) on 16 vCPUs, summing to 6.7 min.", "r²SCAN+U+SOC single point with band energies (18 atoms, 8 k-points, bands at 10 k-points): 5.2 min on 16 vCPUs (AMD EPYC).", "r²SCAN+U+SOC single point with band energies (18 atoms, 8 k-points, with a search for the band edges over many further k-points): 32 min on 32 vCPUs (AMD EPYC).", "Together these used 22 vCPU-hours."]}}